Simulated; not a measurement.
{"formula": "Tl3NbSe4", "space_group": "I-43m", "property": "band gap under pressure", "method": {"name": "r²SCAN+rVV10, from cells of slightly less and more volume with the shape and atoms relaxed, at 0 K", "program": "dft", "known_error": "In our tests of r²SCAN on nine mostly stiff crystals without moments, the gap's dE/d ln V was on average 1.0 eV from the measured one and its dE/dP 7 meV per GPa, though a soft crystal's error per GPa can be many times that."}, "notes": ["The slopes leave out spin–orbit coupling, which can change them.", "The remaining notes are on the crystal's structure and ground state.", "The gap in r²SCAN+rVV10 is typically 20 to 30% too narrow, by our tests.", "With spin–orbit coupling a gap in r²SCAN+rVV10 is usually too narrow, so it needn't be nearer the real one than the gap without."], "values": {"gap_slope_with_pressure_meV_per_GPa": -126, "gap_slope_with_log_volume_eV": 3.28, "least_direct_gap_slope_with_log_volume_eV": 3.28, "hydrostatic_bulk_modulus_GPa": 26.0}, "structure": {"cell": {"a": 7.858}, "sites": [["Tl", "6b", 0, 0.5, 0.5], ["Nb", "2a", 0, 0, 0], ["Se", "8c", 0.1768, 0.1768, 0.1768]], "relaxed_in": "r²SCAN+rVV10", "starting_structure": "a calculated one from the Materials Project"}, "ground_state": {"method": "r²SCAN+rVV10", "program": "dft", "energy_above_hull_meV_per_atom": 0, "band_gap_eV": 2.18, "band_gap_with_spin_orbit_eV": 1.91, "magnetic_order": "none"}, "notes_on_the_results": {"notes": ["With 2% less and more volume (steps of 0.02 in ln V), and the shape and atoms relaxed, the pressure changes by +0.55 and −0.49 GPa, which is a bulk modulus of 26.0 GPa.", "The r²SCAN+rVV10 gap changes by −67 meV when squeezed and by +64 meV when stretched, so dE/d ln V is 3.28 eV and dE/dP is −126.1 meV per GPa.", "The gap stays direct, so the least direct gap has nearly the same slope."]}, "run_times": {"this_property": ["r²SCAN+rVV10 relaxation in a fixed cell, 2 runs (8 atoms, 6×6×6 k-mesh): 6 s (1 step) and 12 s (3 steps) on 16 vCPUs (AMD EPYC).", "r²SCAN+rVV10 relaxation in a fixed cell (8 atoms, 6×6×6 k-mesh, 3 steps): 23 s on 4 vCPUs (AMD EPYC).", "r²SCAN+rVV10 single point with band energies, 3 runs (8 atoms, 32 k-points, bands at 22 k-points): 12 s each on 4 vCPUs (AMD EPYC), summing to 36 s.", "Together these used 8.7 vCPU-minutes."]}}